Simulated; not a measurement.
{"formula": "ZnMnTi2O6", "space_group": "R3", "property": "magnetocrystalline anisotropy and orbital moments", "method": {"name": "r²SCAN with spin–orbit coupling, in the projected form, by second variation", "program": "dft", "known_error": "On insulators with first-row d³ or high-spin d⁵ ions in our tests, it missed the measured anisotropy by up to 0.35 meV per magnetic atom. On eight of those in the DFT code, second variation missed by up to 0.13 meV, which was half of that crystal's measured value, and gave the wrong sign for one with a tiny anisotropy. r²SCAN has no unique form for spins that can tilt. On 60 random magnets with small cells, in the DFT code but with older PAW data and coarser k-meshes, the spin–orbit part in its multicollinear form, which we trust less, differed from the projected form's by a median of 21%, and had the other sign for 6. In the projected form, second variation came within 10% of self-consistent runs for 56 of the 58 of those that had both."}, "notes": ["These values belong to the calculated collinear order, which may well not be the real one, and another order would have others.", "Spin–orbit coupling is added to the collinear state by second variation. In r²SCAN the spin moments within atomic spheres are Mn ±4.09 μB. This calculation leaves out the U, so its moments and gap differ from the ground state's. Without spin–orbit coupling, and on a rough k-mesh, the gap is about 1.9 eV.", "The anisotropy is for 0 K, and includes the dipolar energy.", "The remaining notes are on the crystal's structure and ground state.", "In our tests on oxides of divalent Mn or Ni, the gap in r²SCAN with a U was mostly too narrow, by up to 1.8 eV.", "r²SCAN+U can choose the wrong magnetic order, or give one to a crystal that really has none."], "caution": "Some of these results are doubtful; see the notes after them.", "values": {"anisotropy_constant_MJ_per_m3": 0.029, "anisotropy_energy_meV_per_magnetic_atom": 0.019, "easy_axis": "[0.02 1 0.01]", "hard_axis": "[1 0.50 −0.27]", "direction_is_clear_of_the_known_error": false}, "structure": {"cell": {"a": 5.115, "c": 14.069}, "sites": [["Zn", "3a", 0, 0, 0], ["Mn", "3a", 0, 0, 0.2786], ["Ti", "3a", 0, 0, 0.4914], ["Ti", "3a", 0, 0, 0.7855], ["O", "9b", 0.0153, 0.6481, 0.0602], ["O", "9b", 0.0479, 0.3501, 0.5499]], "relaxed_in": "r²SCAN+U (U = 1.7 eV on Mn and 1.4 eV on Ti)", "starting_structure": "a calculated one from the Materials Project"}, "ground_state": {"method": "r²SCAN+U", "program": "dft", "energy_above_hull_meV_per_atom": 9, "magnetic_order": "antiferromagnetic"}, "notes_on_the_results": {"notes": ["In the calculated order, spins are opposed in 2/3 of the Mn–Mn pairs at 5.12 Å and in 2/3 at 5.54 Å. The real crystal's pattern can be another.", "The easiest direction comes out as [0.02 1 0.01]. Spins along [1 0.47 0.37] cost 0.0189 meV per magnetic atom more, and along [1 0.50 −0.27], the hardest, 0.0488. The barrier between the first two is K = 0.0285 MJ/m³. K is less than semilocal functionals usually miss by in an insulator, so which direction is easier isn't settled. The order has less symmetry than the crystal, and this is for the domain whose spins are reversed by the shortest step along [110] and kept by that along b.", "In meV per magnetic atom, the energy along [1 0.47 0.37] less that along [0.02 1 0.01] is made of +0.0078 from spin–orbit coupling in second variation and +0.0112 from the dipolar fields between the atoms (without a sample's shape). Half the change in each element's spin–orbit energy is Zn +0.0007, Mn +0.0027, Ti +0.0053, O −0.0008. That splits what two elements cause together equally between them, and would add up to the first part if second order were exact.", "Orbital moments projected on orthogonalised (Löwdin) atomic orbitals are all under 0.002 μB.", "The dipolar part is summed over the spin density of the run without spin–orbit coupling. It leaves out each atom's field on itself, taking an atom to be all the points that lie nearest to it. With touching spheres as the atoms, it would be +0.0089 meV per magnetic atom, in place of +0.0112.", "In its projected form, r²SCAN sees the spin density only along the direction that is being tested, so a tilt of the spins away from that direction has no exchange field.", "The finest k-mesh has 384 points, with a smearing of 0.05 eV. The directions are compared by their free energies at that smearing. The PAW data and the cutoff, of 594 eV, are the defaults of the DFT code."]}, "run_times": {"this_property": ["r²SCAN single point (20 atoms, 48 k-points, spin-polarised): 50 s on 4 vCPUs (Intel Xeon).", "NumPy and SciPy, dipolar sum over the spin density: 17 s on 4 vCPUs (Intel Xeon).", "r²SCAN single point with force-theorem magnetic anisotropy, continued from the converged state, 2 runs (20 atoms, 48 k-points, spin-polarised): 2.9 min and 21 min (384-point k-mesh for the non-self-consistent bands) on 4 vCPUs (Intel Xeon).", "Together these used 1.7 vCPU-hours."]}}